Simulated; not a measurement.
{"formula": "AcPaS4", "space_group": "P4/mmm", "property": "orbital make-up of the electronic states", "method": {"name": "r²SCAN+rVV10, with Löwdin's projections of the states", "program": "our DFT code", "known_error": "In our tests on 61 crystals, our DFT code and VASP agreed within 0.05 eV on a centre and 1 point on a share nine times in ten, but another choice of orbitals often changes a share by 10 to 60% of itself, and typically moves a centre by 0.1 eV, or by 0.3 for an early metal's d and 0.7 for a metal's p."}, "notes": ["Our DFT code projects the states on free atoms' orbitals, made orthogonal by Löwdin's method, and our own script averages over energy, so counts and shares are approximate.", "A shell's centre is the mean energy of the middle 80% of its filled states, over all its element's atoms, and its marks are the means around their 10% and 90% points. Its count includes its share of the bonds, so a formally empty shell has one too.", "In reality the 5f states of Pa are much changed by spin–orbit coupling and by correlation, which are left out, so their figures are only a rough guide.", "The shares of the highest filled and the lowest empty state are means over any states that are degenerate with them. Those within 0.3 eV can differ, since a flatter band nearby can outweigh that state.", "The rest of the states lies in shells that aren't named, such as most elements' outer s, or in no orbital, as between the atoms. Most metals' empty p shells aren't projected on, so their neighbours' counts and shares take in part of that weight.", "The d shells of Ac and Pa are wide enough to take in part of the neighbours' states, so their weight in the filled states can be too high.", "The f shell of Ac is empty in the free atom, so its count is mixed in from other states, and its weight in the filled states depends much on the projection.", "The remaining notes are on the crystal's structure and ground state.", "Few compounds of Pa have been made, so a missing competing phase is likelier than usual.", "With spin–orbit coupling a gap in r²SCAN+rVV10 is usually too narrow, so it needn't be nearer the real one than the gap without."], "caution": "The crystal's structure or ground state is in some doubt; see the notes after the results.", "values": {"filled_shells": {"Ac 6d": {"electrons_per_atom": 1.8, "centre_eV": null, "lower_mark_eV": null, "upper_mark_eV": -1.3}, "Ac 5f": {"electrons_per_atom": 0.5, "centre_eV": -2.7, "lower_mark_eV": -9.3, "upper_mark_eV": -0.8}, "Pa 6d": {"electrons_per_atom": 2.5, "centre_eV": null, "lower_mark_eV": null, "upper_mark_eV": -1.9}, "Pa 5f": {"electrons_per_atom": 1.7, "centre_eV": -1.96, "lower_mark_eV": -3.7, "upper_mark_eV": -1.1}, "S 3p": {"electrons_per_atom": 4.4, "centre_eV": -2.62, "lower_mark_eV": -4.2, "upper_mark_eV": -1.0}}, "shares_within_0.3_eV_of_the_valence_band_top_percent": {"S 3p": 87, "Ac 5f": 7, "Ac 6d": 5, "the rest": 1}, "shares_within_0.3_eV_of_the_conduction_band_bottom_percent": {"Pa 5f": 90, "Ac 6d": 4, "S 3p": 2, "Pa 6d": 2, "Ac 5f": 1, "the rest": 1}, "shares_of_the_highest_filled_state_percent": {"S 3p": 88, "Ac 5f": 11}, "shares_of_the_lowest_empty_state_percent": {"Pa 5f": 92, "Ac 6d": 7, "the rest": 1}}, "structure": {"cell": {"a": 4.68, "c": 6.83}, "sites": [["Ac", "1a", 0, 0, 0], ["Pa", "1d", 0.5, 0.5, 0.5], ["S", "4i", 0, 0.5, 0.2748]], "relaxed_in": "r²SCAN+rVV10", "starting_structure": "a calculated one from the Alexandria database"}, "ground_state": {"method": "r²SCAN+rVV10", "program": "our DFT code", "energy_above_hull_meV_per_atom": 24, "magnetic_order": "none"}, "notes_on_the_results": {"notes": ["Part of Ac 6d lies far down, among the s bands, which pull its lower mark down to −12.3 eV, and can pull its centre too, which comes out at −4.68 eV, so neither is given as a value.", "Part of Pa 6d lies far down, among the s bands, which pull its lower mark down to −12.3 eV, and can pull its centre too, which comes out at −5.12 eV, so neither is given as a value.", "Energies are from the valence-band top, and states are counted down to −12 eV, or −17 for Ac 6d, Pa 6d and S 3p. A shell may have gaps between its marks, so its centre is a mean and needn't be a level. Weight in a distant band can pull a mark far out, and the centre too.", "The remaining notes are on the crystal's structure and ground state.", "At its size, the gap in r²SCAN+rVV10 is typically 20 to 40% too narrow, by our tests, and can be under half the real one."]}, "run_times": {"this_property": ["Our DFT code, r²SCAN+rVV10 single point with density of states (6 atoms, 180 k-points, 1,152-point k-mesh for the density of states): 23 s on 16 vCPUs (Intel Xeon)."]}}